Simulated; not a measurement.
{"series": "Quadrupole couplings: single H atoms in oxygen vacancies in amorphous In–Ga–Zn oxides with In:Ga = 1:2", "what_changes": "Zn's share of the cations, and the rate of cooling where the members' names differ in it", "about": "These values are gathered from the members' own records, and the series may have further members that aren't given here. A pair of members is compared in the methods that have both. The methods disagree on it if two put it in opposite orders, each by more than any stated margin, and it's otherwise too close to tell if one is within that margin. Signs are counted likewise. A percentage is null where the mean size is within the margin. Agreement between methods doesn't show that they're right.", "quantities": [{"quantity": "the mean over a film of the size of ²H's C_Q at an H on metal at charge +1, in MHz", "methods_and_checks": ["Plane-wave PAW DFT in VASP 6.6.1, with the potentials In_d, Ga_d_GW, Zn, O and H, at 450 eV, in a periodic amorphous cell of about 72 metal atoms, made self-consistent at the one k-point (¼, ¼, ¼). Each run begins with a rough one in PBEsol, which in a charged cell gives a BRMIX warning, as it starts from neutral atoms. Every run is a single point at a structure that r²SCAN relaxed in our DFT code, in a cell that a learned potential had quenched. A defect's structure is a minimum from a search about one site. It needn't be the lowest there, nor its charge the stable one. The cell has one defect for about 100 O, and a uniform background cancels any charge. Its O are matched to the perfect film's by the least movement, which also names any vacant site, and a distance from the defect is from the nearest of that site and its H. r²SCAN and LAK are meta-GGAs, and HSE06 is a screened hybrid. A quadrupole coupling, as NMR sees it, is C_Q = eQV_zz/h, where V_zz is the largest principal value in size of the electric field gradient at the nucleus, with the atoms at rest and no spin. η is that tensor's asymmetry, from 0 to 1, and near 1 the sign of C_Q means little. Q is 2.85783 for ²H, −25.58 for ¹⁷O, 772 for ¹¹⁵In, 107 for ⁷¹Ga and 122 for ⁶⁷Zn, in mb (Pyykkö, Mol. Phys. 116, 1328, 2018), the last good to 8%. The cores are frozen, so their polarisation is left out. The atoms described are any H, any hydroxyl's O, the nearest metal to any H on metal and, where electrons are trapped, the nearby metal or pair of metals whose spheres gain most s electrons in r²SCAN. Beside an H, those must also match the metals that hold the electrons in our DFT code. If that leaves no O or no metal, the most changed one is added, which is that within 4 Å whose 1s level the defect moves most, up or down. In, Ga and Zn count as bonded to O within 2.65, 2.35 and 2.5 Å, and to H within 2.45, 2.2 and 2.25, and H to O within 1.3. Against PySCF's r²SCAN with all electrons in 11 small molecules, the gradients at In, Ga and Zn were on average 10 to 12% too small with the usual potentials, and 2 to 4% with semicore ones, which free the next s and p shells. With either they were about 4% too small at O, and 3% too large at H. In four cells of amorphous InGaZnO₄, semicore potentials raised In's by 10%, Ga's by 9% and Zn's by 4%. No value here is corrected for that. In five defects' cells with the usual potentials, a cutoff of 600 eV or four k-points moved an element's in r²SCAN by under 1% on average. No larger cell was tried, and no second code has repeated a film. Against seven measured couplings of Zn, Ga and O in crystalline oxides and hydroxides, r²SCAN's median miss was 20%, which misses our bar of 15%, LAK's 20% and HSE06's 18%. r²SCAN's were 20 to 26% too small at three Ga, 43% at the one Zn, and up to 17% too large at three O. With semicore potentials, which we tried afterwards, its median miss was 18%. We found none at In or H, or in a film. Sites with no such form, which can be most of them, give no value. Two sites that lead to one form count once, and a quantity is over those that have it in all its methods. The methods share their atoms, so they can agree on a difference that is only the sample's scatter."], "members": [{"member": "In:Ga:Zn = 1:2:0, cooled at 10 K/ps", "note": "Over 24 values, with a standard error of about 0.003. In 2, the form leaves a lasting rearrangement of the film. In 2, the form lies over another that a wider search found at its site. In 1, the form relaxes to another structure in HSE06.", "r²SCAN": 0.069, "LAK": 0.072, "HSE06": 0.071}, {"member": "In:Ga:Zn = 1:2:1, cooled at 10 K/ps", "note": "Over 24 values, with a standard error of about 0.003. In 7, the form leaves a lasting rearrangement of the film. In 2, the form lies over another that a wider search found at its site.", "r²SCAN": 0.068, "LAK": 0.071, "HSE06": 0.07}], "agreement": {"margin": 0.005, "all methods": {"on_each_member's_sign": {"agree": 2, "disagree": 0}, "on_each_pair's_order": {"agree": 0, "disagree": 0, "too_close_to_tell": 1}}, "LAK against r²SCAN": {"on_each_member's_sign": {"agree": 2, "disagree": 0}, "on_each_pair's_order": {"agree": 0, "disagree": 0, "too_close_to_tell": 1}, "mean_difference": 0.003, "mean_absolute_difference_as_percent_of_the_mean_size": 4.4, "mean_absolute_difference_in_changes_between_members_as_percent_of_their_mean_size": null}, "HSE06 against r²SCAN": {"on_each_member's_sign": {"agree": 2, "disagree": 0}, "on_each_pair's_order": {"agree": 0, "disagree": 0, "too_close_to_tell": 1}, "mean_difference": 0.002, "mean_absolute_difference_as_percent_of_the_mean_size": 2.9, "mean_absolute_difference_in_changes_between_members_as_percent_of_their_mean_size": null}}}, {"quantity": "the mean over a film of the size of ²H's C_Q at an H on metal at charge −1 (with two electrons trapped on metals), in MHz", "methods_and_checks": ["Plane-wave PAW DFT in VASP 6.6.1, with the potentials In_d, Ga_d_GW, Zn, O and H, at 450 eV, in a periodic amorphous cell of about 72 metal atoms, made self-consistent at the one k-point (¼, ¼, ¼). Each run begins with a rough one in PBEsol, which in a charged cell gives a BRMIX warning, as it starts from neutral atoms. Every run is a single point at a structure that r²SCAN relaxed in our DFT code, in a cell that a learned potential had quenched. A defect's structure is a minimum from a search about one site. It needn't be the lowest there, nor its charge the stable one. The cell has one defect for about 100 O, and a uniform background cancels any charge. Its O are matched to the perfect film's by the least movement, which also names any vacant site, and a distance from the defect is from the nearest of that site and its H. r²SCAN and LAK are meta-GGAs, and HSE06 is a screened hybrid. A quadrupole coupling, as NMR sees it, is C_Q = eQV_zz/h, where V_zz is the largest principal value in size of the electric field gradient at the nucleus, with the atoms at rest and no spin. η is that tensor's asymmetry, from 0 to 1, and near 1 the sign of C_Q means little. Q is 2.85783 for ²H, −25.58 for ¹⁷O, 772 for ¹¹⁵In, 107 for ⁷¹Ga and 122 for ⁶⁷Zn, in mb (Pyykkö, Mol. Phys. 116, 1328, 2018), the last good to 8%. The cores are frozen, so their polarisation is left out. The atoms described are any H, any hydroxyl's O, the nearest metal to any H on metal and, where electrons are trapped, the nearby metal or pair of metals whose spheres gain most s electrons in r²SCAN. Beside an H, those must also match the metals that hold the electrons in our DFT code. If that leaves no O or no metal, the most changed one is added, which is that within 4 Å whose 1s level the defect moves most, up or down. In, Ga and Zn count as bonded to O within 2.65, 2.35 and 2.5 Å, and to H within 2.45, 2.2 and 2.25, and H to O within 1.3. Against PySCF's r²SCAN with all electrons in 11 small molecules, the gradients at In, Ga and Zn were on average 10 to 12% too small with the usual potentials, and 2 to 4% with semicore ones, which free the next s and p shells. With either they were about 4% too small at O, and 3% too large at H. In four cells of amorphous InGaZnO₄, semicore potentials raised In's by 10%, Ga's by 9% and Zn's by 4%. No value here is corrected for that. In five defects' cells with the usual potentials, a cutoff of 600 eV or four k-points moved an element's in r²SCAN by under 1% on average. No larger cell was tried, and no second code has repeated a film. Against seven measured couplings of Zn, Ga and O in crystalline oxides and hydroxides, r²SCAN's median miss was 20%, which misses our bar of 15%, LAK's 20% and HSE06's 18%. r²SCAN's were 20 to 26% too small at three Ga, 43% at the one Zn, and up to 17% too large at three O. With semicore potentials, which we tried afterwards, its median miss was 18%. We found none at In or H, or in a film. Sites with no such form, which can be most of them, give no value. Two sites that lead to one form count once, and a quantity is over those that have it in all its methods. The methods share their atoms, so they can agree on a difference that is only the sample's scatter."], "members": [{"member": "In:Ga:Zn = 1:2:0, cooled at 10 K/ps", "note": "Over 25 values, with a standard error of about 0.003. In 25, the form is of a sort that in HSE06 is almost never as stable as charge +1, except in Ga-rich films with no In. In 1, the form relaxes to another structure in HSE06. In 11, the form lies over another that a wider search found at its site. In 4, the form is shallow in r²SCAN, and may ionise in a larger cell. In 4, the form leaves a lasting rearrangement of the film.", "r²SCAN": 0.074, "LAK": 0.077, "HSE06": 0.075}, {"member": "In:Ga:Zn = 1:2:1, cooled at 10 K/ps", "note": "Over 28 values, with a standard error of about 0.003. In 28, the form is of a sort that in HSE06 is almost never as stable as charge +1, except in Ga-rich films with no In. In 7, the form leaves a lasting rearrangement of the film. In 13, the form lies over another that a wider search found at its site. In 9, the form is shallow in r²SCAN, and may ionise in a larger cell. In 1, the form relaxes to another structure in HSE06.", "r²SCAN": 0.069, "LAK": 0.071, "HSE06": 0.07}], "agreement": {"margin": 0.005, "all methods": {"on_each_member's_sign": {"agree": 2, "disagree": 0}, "on_each_pair's_order": {"agree": 0, "disagree": 0, "too_close_to_tell": 1}}, "LAK against r²SCAN": {"on_each_member's_sign": {"agree": 2, "disagree": 0}, "on_each_pair's_order": {"agree": 0, "disagree": 0, "too_close_to_tell": 1}, "mean_difference": 0.0025, "mean_absolute_difference_as_percent_of_the_mean_size": 3.5, "mean_absolute_difference_in_changes_between_members_as_percent_of_their_mean_size": null}, "HSE06 against r²SCAN": {"on_each_member's_sign": {"agree": 2, "disagree": 0}, "on_each_pair's_order": {"agree": 0, "disagree": 0, "too_close_to_tell": 1}, "mean_difference": 0.001, "mean_absolute_difference_as_percent_of_the_mean_size": 1.4, "mean_absolute_difference_in_changes_between_members_as_percent_of_their_mean_size": null}}}, {"quantity": "the mean over a film of the size of ¹¹⁵In's C_Q at a metal with a share of the trapped electrons at charge −1 (with two electrons trapped on metals), in MHz", "methods_and_checks": ["Plane-wave PAW DFT in VASP 6.6.1, with the potentials In_d, Ga_d_GW, Zn, O and H, at 450 eV, in a periodic amorphous cell of about 72 metal atoms, made self-consistent at the one k-point (¼, ¼, ¼). Each run begins with a rough one in PBEsol, which in a charged cell gives a BRMIX warning, as it starts from neutral atoms. Every run is a single point at a structure that r²SCAN relaxed in our DFT code, in a cell that a learned potential had quenched. A defect's structure is a minimum from a search about one site. It needn't be the lowest there, nor its charge the stable one. The cell has one defect for about 100 O, and a uniform background cancels any charge. Its O are matched to the perfect film's by the least movement, which also names any vacant site, and a distance from the defect is from the nearest of that site and its H. r²SCAN and LAK are meta-GGAs, and HSE06 is a screened hybrid. A quadrupole coupling, as NMR sees it, is C_Q = eQV_zz/h, where V_zz is the largest principal value in size of the electric field gradient at the nucleus, with the atoms at rest and no spin. η is that tensor's asymmetry, from 0 to 1, and near 1 the sign of C_Q means little. Q is 2.85783 for ²H, −25.58 for ¹⁷O, 772 for ¹¹⁵In, 107 for ⁷¹Ga and 122 for ⁶⁷Zn, in mb (Pyykkö, Mol. Phys. 116, 1328, 2018), the last good to 8%. The cores are frozen, so their polarisation is left out. The atoms described are any H, any hydroxyl's O, the nearest metal to any H on metal and, where electrons are trapped, the nearby metal or pair of metals whose spheres gain most s electrons in r²SCAN. Beside an H, those must also match the metals that hold the electrons in our DFT code. If that leaves no O or no metal, the most changed one is added, which is that within 4 Å whose 1s level the defect moves most, up or down. In, Ga and Zn count as bonded to O within 2.65, 2.35 and 2.5 Å, and to H within 2.45, 2.2 and 2.25, and H to O within 1.3. Against PySCF's r²SCAN with all electrons in 11 small molecules, the gradients at In, Ga and Zn were on average 10 to 12% too small with the usual potentials, and 2 to 4% with semicore ones, which free the next s and p shells. With either they were about 4% too small at O, and 3% too large at H. In four cells of amorphous InGaZnO₄, semicore potentials raised In's by 10%, Ga's by 9% and Zn's by 4%. No value here is corrected for that. In five defects' cells with the usual potentials, a cutoff of 600 eV or four k-points moved an element's in r²SCAN by under 1% on average. No larger cell was tried, and no second code has repeated a film. Against seven measured couplings of Zn, Ga and O in crystalline oxides and hydroxides, r²SCAN's median miss was 20%, which misses our bar of 15%, LAK's 20% and HSE06's 18%. r²SCAN's were 20 to 26% too small at three Ga, 43% at the one Zn, and up to 17% too large at three O. With semicore potentials, which we tried afterwards, its median miss was 18%. We found none at In or H, or in a film. Sites with no such form, which can be most of them, give no value. Two sites that lead to one form count once, and a quantity is over those that have it in all its methods. The methods share their atoms, so they can agree on a difference that is only the sample's scatter."], "members": [{"member": "In:Ga:Zn = 1:2:0, cooled at 10 K/ps", "note": "Over 28 values, with a standard error of about 19. In 28, the form is of a sort that in HSE06 is almost never as stable as charge +1, except in Ga-rich films with no In. In 1, the form relaxes to another structure in HSE06. In 11, the form lies over another that a wider search found at its site. In 7, the form is shallow in r²SCAN, and may ionise in a larger cell. In 3, the form leaves a lasting rearrangement of the film.", "r²SCAN": 296.0, "LAK": 305.0, "HSE06": 314.0}, {"member": "In:Ga:Zn = 1:2:1, cooled at 10 K/ps", "note": "Over 22 values, with a standard error of about 18. In 22, the form is of a sort that in HSE06 is almost never as stable as charge +1, except in Ga-rich films with no In. In 6, the form leaves a lasting rearrangement of the film. In 12, the form lies over another that a wider search found at its site. In 6, the form is shallow in r²SCAN, and may ionise in a larger cell. In 1, the form relaxes to another structure in HSE06.", "r²SCAN": 311.0, "LAK": 320.0, "HSE06": 330.0}], "agreement": {"margin": 26.0, "all methods": {"on_each_member's_sign": {"agree": 2, "disagree": 0}, "on_each_pair's_order": {"agree": 0, "disagree": 0, "too_close_to_tell": 1}}, "LAK against r²SCAN": {"on_each_member's_sign": {"agree": 2, "disagree": 0}, "on_each_pair's_order": {"agree": 0, "disagree": 0, "too_close_to_tell": 1}, "mean_difference": 9.0, "mean_absolute_difference_as_percent_of_the_mean_size": 3.0, "mean_absolute_difference_in_changes_between_members_as_percent_of_their_mean_size": null}, "HSE06 against r²SCAN": {"on_each_member's_sign": {"agree": 2, "disagree": 0}, "on_each_pair's_order": {"agree": 0, "disagree": 0, "too_close_to_tell": 1}, "mean_difference": 18.5, "mean_absolute_difference_as_percent_of_the_mean_size": 6.1, "mean_absolute_difference_in_changes_between_members_as_percent_of_their_mean_size": null}}}, {"quantity": "the mean over a film of the size of ¹⁷O's C_Q at the most changed O within 4 Å at charge +1, in MHz", "methods_and_checks": ["Plane-wave PAW DFT in VASP 6.6.1, with the potentials In_d, Ga_d_GW, Zn, O and H, at 450 eV, in a periodic amorphous cell of about 72 metal atoms, made self-consistent at the one k-point (¼, ¼, ¼). Each run begins with a rough one in PBEsol, which in a charged cell gives a BRMIX warning, as it starts from neutral atoms. Every run is a single point at a structure that r²SCAN relaxed in our DFT code, in a cell that a learned potential had quenched. A defect's structure is a minimum from a search about one site. It needn't be the lowest there, nor its charge the stable one. The cell has one defect for about 100 O, and a uniform background cancels any charge. Its O are matched to the perfect film's by the least movement, which also names any vacant site, and a distance from the defect is from the nearest of that site and its H. r²SCAN and LAK are meta-GGAs, and HSE06 is a screened hybrid. A quadrupole coupling, as NMR sees it, is C_Q = eQV_zz/h, where V_zz is the largest principal value in size of the electric field gradient at the nucleus, with the atoms at rest and no spin. η is that tensor's asymmetry, from 0 to 1, and near 1 the sign of C_Q means little. Q is 2.85783 for ²H, −25.58 for ¹⁷O, 772 for ¹¹⁵In, 107 for ⁷¹Ga and 122 for ⁶⁷Zn, in mb (Pyykkö, Mol. Phys. 116, 1328, 2018), the last good to 8%. The cores are frozen, so their polarisation is left out. The atoms described are any H, any hydroxyl's O, the nearest metal to any H on metal and, where electrons are trapped, the nearby metal or pair of metals whose spheres gain most s electrons in r²SCAN. Beside an H, those must also match the metals that hold the electrons in our DFT code. If that leaves no O or no metal, the most changed one is added, which is that within 4 Å whose 1s level the defect moves most, up or down. In, Ga and Zn count as bonded to O within 2.65, 2.35 and 2.5 Å, and to H within 2.45, 2.2 and 2.25, and H to O within 1.3. Against PySCF's r²SCAN with all electrons in 11 small molecules, the gradients at In, Ga and Zn were on average 10 to 12% too small with the usual potentials, and 2 to 4% with semicore ones, which free the next s and p shells. With either they were about 4% too small at O, and 3% too large at H. In four cells of amorphous InGaZnO₄, semicore potentials raised In's by 10%, Ga's by 9% and Zn's by 4%. No value here is corrected for that. In five defects' cells with the usual potentials, a cutoff of 600 eV or four k-points moved an element's in r²SCAN by under 1% on average. No larger cell was tried, and no second code has repeated a film. Against seven measured couplings of Zn, Ga and O in crystalline oxides and hydroxides, r²SCAN's median miss was 20%, which misses our bar of 15%, LAK's 20% and HSE06's 18%. r²SCAN's were 20 to 26% too small at three Ga, 43% at the one Zn, and up to 17% too large at three O. With semicore potentials, which we tried afterwards, its median miss was 18%. We found none at In or H, or in a film. Sites with no such form, which can be most of them, give no value. Two sites that lead to one form count once, and a quantity is over those that have it in all its methods. The methods share their atoms, so they can agree on a difference that is only the sample's scatter."], "members": [{"member": "In:Ga:Zn = 1:2:0, cooled at 10 K/ps", "note": "Over 24 values, with a standard error of about 0.26. In 2, the form leaves a lasting rearrangement of the film. In 2, the form lies over another that a wider search found at its site. In 1, the form relaxes to another structure in HSE06.", "r²SCAN": 4.85, "LAK": 4.56, "HSE06": 5.02}, {"member": "In:Ga:Zn = 1:2:1, cooled at 10 K/ps", "note": "Over 24 values, with a standard error of about 0.33. In 7, the form leaves a lasting rearrangement of the film. In 2, the form lies over another that a wider search found at its site.", "r²SCAN": 4.55, "LAK": 4.3, "HSE06": 4.7}], "agreement": {"margin": 0.46, "all methods": {"on_each_member's_sign": {"agree": 2, "disagree": 0}, "on_each_pair's_order": {"agree": 0, "disagree": 0, "too_close_to_tell": 1}}, "LAK against r²SCAN": {"on_each_member's_sign": {"agree": 2, "disagree": 0}, "on_each_pair's_order": {"agree": 0, "disagree": 0, "too_close_to_tell": 1}, "mean_difference": -0.27, "mean_absolute_difference_as_percent_of_the_mean_size": 5.7, "mean_absolute_difference_in_changes_between_members_as_percent_of_their_mean_size": null}, "HSE06 against r²SCAN": {"on_each_member's_sign": {"agree": 2, "disagree": 0}, "on_each_pair's_order": {"agree": 0, "disagree": 0, "too_close_to_tell": 1}, "mean_difference": 0.16, "mean_absolute_difference_as_percent_of_the_mean_size": 3.4, "mean_absolute_difference_in_changes_between_members_as_percent_of_their_mean_size": null}}}, {"quantity": "the mean over a film of the size of ¹⁷O's C_Q at the most changed O within 4 Å at charge −1 (with two electrons trapped on metals), in MHz", "methods_and_checks": ["Plane-wave PAW DFT in VASP 6.6.1, with the potentials In_d, Ga_d_GW, Zn, O and H, at 450 eV, in a periodic amorphous cell of about 72 metal atoms, made self-consistent at the one k-point (¼, ¼, ¼). Each run begins with a rough one in PBEsol, which in a charged cell gives a BRMIX warning, as it starts from neutral atoms. Every run is a single point at a structure that r²SCAN relaxed in our DFT code, in a cell that a learned potential had quenched. A defect's structure is a minimum from a search about one site. It needn't be the lowest there, nor its charge the stable one. The cell has one defect for about 100 O, and a uniform background cancels any charge. Its O are matched to the perfect film's by the least movement, which also names any vacant site, and a distance from the defect is from the nearest of that site and its H. r²SCAN and LAK are meta-GGAs, and HSE06 is a screened hybrid. A quadrupole coupling, as NMR sees it, is C_Q = eQV_zz/h, where V_zz is the largest principal value in size of the electric field gradient at the nucleus, with the atoms at rest and no spin. η is that tensor's asymmetry, from 0 to 1, and near 1 the sign of C_Q means little. Q is 2.85783 for ²H, −25.58 for ¹⁷O, 772 for ¹¹⁵In, 107 for ⁷¹Ga and 122 for ⁶⁷Zn, in mb (Pyykkö, Mol. Phys. 116, 1328, 2018), the last good to 8%. The cores are frozen, so their polarisation is left out. The atoms described are any H, any hydroxyl's O, the nearest metal to any H on metal and, where electrons are trapped, the nearby metal or pair of metals whose spheres gain most s electrons in r²SCAN. Beside an H, those must also match the metals that hold the electrons in our DFT code. If that leaves no O or no metal, the most changed one is added, which is that within 4 Å whose 1s level the defect moves most, up or down. In, Ga and Zn count as bonded to O within 2.65, 2.35 and 2.5 Å, and to H within 2.45, 2.2 and 2.25, and H to O within 1.3. Against PySCF's r²SCAN with all electrons in 11 small molecules, the gradients at In, Ga and Zn were on average 10 to 12% too small with the usual potentials, and 2 to 4% with semicore ones, which free the next s and p shells. With either they were about 4% too small at O, and 3% too large at H. In four cells of amorphous InGaZnO₄, semicore potentials raised In's by 10%, Ga's by 9% and Zn's by 4%. No value here is corrected for that. In five defects' cells with the usual potentials, a cutoff of 600 eV or four k-points moved an element's in r²SCAN by under 1% on average. No larger cell was tried, and no second code has repeated a film. Against seven measured couplings of Zn, Ga and O in crystalline oxides and hydroxides, r²SCAN's median miss was 20%, which misses our bar of 15%, LAK's 20% and HSE06's 18%. r²SCAN's were 20 to 26% too small at three Ga, 43% at the one Zn, and up to 17% too large at three O. With semicore potentials, which we tried afterwards, its median miss was 18%. We found none at In or H, or in a film. Sites with no such form, which can be most of them, give no value. Two sites that lead to one form count once, and a quantity is over those that have it in all its methods. The methods share their atoms, so they can agree on a difference that is only the sample's scatter."], "members": [{"member": "In:Ga:Zn = 1:2:0, cooled at 10 K/ps", "note": "Over 25 values, with a standard error of about 0.25. In 25, the form is of a sort that in HSE06 is almost never as stable as charge +1, except in Ga-rich films with no In. In 1, the form relaxes to another structure in HSE06. In 11, the form lies over another that a wider search found at its site. In 4, the form is shallow in r²SCAN, and may ionise in a larger cell. In 4, the form leaves a lasting rearrangement of the film.", "r²SCAN": 4.59, "LAK": 4.3, "HSE06": 4.77}, {"member": "In:Ga:Zn = 1:2:1, cooled at 10 K/ps", "note": "Over 28 values, with a standard error of about 0.22. In 28, the form is of a sort that in HSE06 is almost never as stable as charge +1, except in Ga-rich films with no In. In 7, the form leaves a lasting rearrangement of the film. In 13, the form lies over another that a wider search found at its site. In 9, the form is shallow in r²SCAN, and may ionise in a larger cell. In 1, the form relaxes to another structure in HSE06.", "r²SCAN": 4.27, "LAK": 4.03, "HSE06": 4.42}], "agreement": {"margin": 0.35, "all methods": {"on_each_member's_sign": {"agree": 2, "disagree": 0}, "on_each_pair's_order": {"agree": 0, "disagree": 0, "too_close_to_tell": 1}}, "LAK against r²SCAN": {"on_each_member's_sign": {"agree": 2, "disagree": 0}, "on_each_pair's_order": {"agree": 0, "disagree": 0, "too_close_to_tell": 1}, "mean_difference": -0.265, "mean_absolute_difference_as_percent_of_the_mean_size": 6.0, "mean_absolute_difference_in_changes_between_members_as_percent_of_their_mean_size": null}, "HSE06 against r²SCAN": {"on_each_member's_sign": {"agree": 2, "disagree": 0}, "on_each_pair's_order": {"agree": 0, "disagree": 0, "too_close_to_tell": 1}, "mean_difference": 0.165, "mean_absolute_difference_as_percent_of_the_mean_size": 3.7, "mean_absolute_difference_in_changes_between_members_as_percent_of_their_mean_size": null}}}, {"quantity": "the mean over a film of the size of ⁷¹Ga's C_Q at a metal with a share of the trapped electrons at charge −1 (with two electrons trapped on metals), in MHz", "methods_and_checks": ["Plane-wave PAW DFT in VASP 6.6.1, with the potentials In_d, Ga_d_GW, Zn, O and H, at 450 eV, in a periodic amorphous cell of about 72 metal atoms, made self-consistent at the one k-point (¼, ¼, ¼). Each run begins with a rough one in PBEsol, which in a charged cell gives a BRMIX warning, as it starts from neutral atoms. Every run is a single point at a structure that r²SCAN relaxed in our DFT code, in a cell that a learned potential had quenched. A defect's structure is a minimum from a search about one site. It needn't be the lowest there, nor its charge the stable one. The cell has one defect for about 100 O, and a uniform background cancels any charge. Its O are matched to the perfect film's by the least movement, which also names any vacant site, and a distance from the defect is from the nearest of that site and its H. r²SCAN and LAK are meta-GGAs, and HSE06 is a screened hybrid. A quadrupole coupling, as NMR sees it, is C_Q = eQV_zz/h, where V_zz is the largest principal value in size of the electric field gradient at the nucleus, with the atoms at rest and no spin. η is that tensor's asymmetry, from 0 to 1, and near 1 the sign of C_Q means little. Q is 2.85783 for ²H, −25.58 for ¹⁷O, 772 for ¹¹⁵In, 107 for ⁷¹Ga and 122 for ⁶⁷Zn, in mb (Pyykkö, Mol. Phys. 116, 1328, 2018), the last good to 8%. The cores are frozen, so their polarisation is left out. The atoms described are any H, any hydroxyl's O, the nearest metal to any H on metal and, where electrons are trapped, the nearby metal or pair of metals whose spheres gain most s electrons in r²SCAN. Beside an H, those must also match the metals that hold the electrons in our DFT code. If that leaves no O or no metal, the most changed one is added, which is that within 4 Å whose 1s level the defect moves most, up or down. In, Ga and Zn count as bonded to O within 2.65, 2.35 and 2.5 Å, and to H within 2.45, 2.2 and 2.25, and H to O within 1.3. Against PySCF's r²SCAN with all electrons in 11 small molecules, the gradients at In, Ga and Zn were on average 10 to 12% too small with the usual potentials, and 2 to 4% with semicore ones, which free the next s and p shells. With either they were about 4% too small at O, and 3% too large at H. In four cells of amorphous InGaZnO₄, semicore potentials raised In's by 10%, Ga's by 9% and Zn's by 4%. No value here is corrected for that. In five defects' cells with the usual potentials, a cutoff of 600 eV or four k-points moved an element's in r²SCAN by under 1% on average. No larger cell was tried, and no second code has repeated a film. Against seven measured couplings of Zn, Ga and O in crystalline oxides and hydroxides, r²SCAN's median miss was 20%, which misses our bar of 15%, LAK's 20% and HSE06's 18%. r²SCAN's were 20 to 26% too small at three Ga, 43% at the one Zn, and up to 17% too large at three O. With semicore potentials, which we tried afterwards, its median miss was 18%. We found none at In or H, or in a film. Sites with no such form, which can be most of them, give no value. Two sites that lead to one form count once, and a quantity is over those that have it in all its methods. The methods share their atoms, so they can agree on a difference that is only the sample's scatter."], "members": [{"member": "In:Ga:Zn = 1:2:0, cooled at 10 K/ps", "note": "Over 17 values, with a standard error of about 2.4. In 17, the form is of a sort that in HSE06 is almost never as stable as charge +1, except in Ga-rich films with no In. In 1, the form relaxes to another structure in HSE06. In 9, the form lies over another that a wider search found at its site. In 4, the form leaves a lasting rearrangement of the film.", "r²SCAN": 22.9, "LAK": 24.5, "HSE06": 23.8}, {"member": "In:Ga:Zn = 1:2:1, cooled at 10 K/ps", "note": "Over 21 values, with a standard error of about 1.8. In 21, the form is of a sort that in HSE06 is almost never as stable as charge +1, except in Ga-rich films with no In. In 9, the form lies over another that a wider search found at its site. In 5, the form is shallow in r²SCAN, and may ionise in a larger cell. In 1, the form relaxes to another structure in HSE06. In 4, the form leaves a lasting rearrangement of the film.", "r²SCAN": 21.4, "LAK": 22.6, "HSE06": 22.3}], "agreement": {"margin": 3.3, "all methods": {"on_each_member's_sign": {"agree": 2, "disagree": 0}, "on_each_pair's_order": {"agree": 0, "disagree": 0, "too_close_to_tell": 1}}, "LAK against r²SCAN": {"on_each_member's_sign": {"agree": 2, "disagree": 0}, "on_each_pair's_order": {"agree": 0, "disagree": 0, "too_close_to_tell": 1}, "mean_difference": 1.4, "mean_absolute_difference_as_percent_of_the_mean_size": 6.3, "mean_absolute_difference_in_changes_between_members_as_percent_of_their_mean_size": null}, "HSE06 against r²SCAN": {"on_each_member's_sign": {"agree": 2, "disagree": 0}, "on_each_pair's_order": {"agree": 0, "disagree": 0, "too_close_to_tell": 1}, "mean_difference": 0.9, "mean_absolute_difference_as_percent_of_the_mean_size": 4.1, "mean_absolute_difference_in_changes_between_members_as_percent_of_their_mean_size": null}}}, {"quantity": "the mean over a film of the size of ⁷¹Ga's C_Q at the nearest metal to an H on metal at charge +1, in MHz", "methods_and_checks": ["Plane-wave PAW DFT in VASP 6.6.1, with the potentials In_d, Ga_d_GW, Zn, O and H, at 450 eV, in a periodic amorphous cell of about 72 metal atoms, made self-consistent at the one k-point (¼, ¼, ¼). Each run begins with a rough one in PBEsol, which in a charged cell gives a BRMIX warning, as it starts from neutral atoms. Every run is a single point at a structure that r²SCAN relaxed in our DFT code, in a cell that a learned potential had quenched. A defect's structure is a minimum from a search about one site. It needn't be the lowest there, nor its charge the stable one. The cell has one defect for about 100 O, and a uniform background cancels any charge. Its O are matched to the perfect film's by the least movement, which also names any vacant site, and a distance from the defect is from the nearest of that site and its H. r²SCAN and LAK are meta-GGAs, and HSE06 is a screened hybrid. A quadrupole coupling, as NMR sees it, is C_Q = eQV_zz/h, where V_zz is the largest principal value in size of the electric field gradient at the nucleus, with the atoms at rest and no spin. η is that tensor's asymmetry, from 0 to 1, and near 1 the sign of C_Q means little. Q is 2.85783 for ²H, −25.58 for ¹⁷O, 772 for ¹¹⁵In, 107 for ⁷¹Ga and 122 for ⁶⁷Zn, in mb (Pyykkö, Mol. Phys. 116, 1328, 2018), the last good to 8%. The cores are frozen, so their polarisation is left out. The atoms described are any H, any hydroxyl's O, the nearest metal to any H on metal and, where electrons are trapped, the nearby metal or pair of metals whose spheres gain most s electrons in r²SCAN. Beside an H, those must also match the metals that hold the electrons in our DFT code. If that leaves no O or no metal, the most changed one is added, which is that within 4 Å whose 1s level the defect moves most, up or down. In, Ga and Zn count as bonded to O within 2.65, 2.35 and 2.5 Å, and to H within 2.45, 2.2 and 2.25, and H to O within 1.3. Against PySCF's r²SCAN with all electrons in 11 small molecules, the gradients at In, Ga and Zn were on average 10 to 12% too small with the usual potentials, and 2 to 4% with semicore ones, which free the next s and p shells. With either they were about 4% too small at O, and 3% too large at H. In four cells of amorphous InGaZnO₄, semicore potentials raised In's by 10%, Ga's by 9% and Zn's by 4%. No value here is corrected for that. In five defects' cells with the usual potentials, a cutoff of 600 eV or four k-points moved an element's in r²SCAN by under 1% on average. No larger cell was tried, and no second code has repeated a film. Against seven measured couplings of Zn, Ga and O in crystalline oxides and hydroxides, r²SCAN's median miss was 20%, which misses our bar of 15%, LAK's 20% and HSE06's 18%. r²SCAN's were 20 to 26% too small at three Ga, 43% at the one Zn, and up to 17% too large at three O. With semicore potentials, which we tried afterwards, its median miss was 18%. We found none at In or H, or in a film. Sites with no such form, which can be most of them, give no value. Two sites that lead to one form count once, and a quantity is over those that have it in all its methods. The methods share their atoms, so they can agree on a difference that is only the sample's scatter."], "members": [{"member": "In:Ga:Zn = 1:2:0, cooled at 10 K/ps", "note": "Over 21 values, with a standard error of about 2.3. In 2, the form lies over another that a wider search found at its site. In 1, the form relaxes to another structure in HSE06. In 1, the form leaves a lasting rearrangement of the film.", "r²SCAN": 22.5, "LAK": 22.6, "HSE06": 23.3}, {"member": "In:Ga:Zn = 1:2:1, cooled at 10 K/ps", "note": "Over 18 values, with a standard error of about 2.0. In 4, the form leaves a lasting rearrangement of the film.", "r²SCAN": 20.8, "LAK": 20.8, "HSE06": 21.5}], "agreement": {"margin": 3.2, "all methods": {"on_each_member's_sign": {"agree": 2, "disagree": 0}, "on_each_pair's_order": {"agree": 0, "disagree": 0, "too_close_to_tell": 1}}, "LAK against r²SCAN": {"on_each_member's_sign": {"agree": 2, "disagree": 0}, "on_each_pair's_order": {"agree": 0, "disagree": 0, "too_close_to_tell": 1}, "mean_difference": 0.05, "mean_absolute_difference_as_percent_of_the_mean_size": 0.2, "mean_absolute_difference_in_changes_between_members_as_percent_of_their_mean_size": null}, "HSE06 against r²SCAN": {"on_each_member's_sign": {"agree": 2, "disagree": 0}, "on_each_pair's_order": {"agree": 0, "disagree": 0, "too_close_to_tell": 1}, "mean_difference": 0.75, "mean_absolute_difference_as_percent_of_the_mean_size": 3.5, "mean_absolute_difference_in_changes_between_members_as_percent_of_their_mean_size": null}}}, {"quantity": "the mean over a film of the size of ⁷¹Ga's C_Q at the nearest metal to an H on metal at charge −1 (with two electrons trapped on metals), in MHz", "methods_and_checks": ["Plane-wave PAW DFT in VASP 6.6.1, with the potentials In_d, Ga_d_GW, Zn, O and H, at 450 eV, in a periodic amorphous cell of about 72 metal atoms, made self-consistent at the one k-point (¼, ¼, ¼). Each run begins with a rough one in PBEsol, which in a charged cell gives a BRMIX warning, as it starts from neutral atoms. Every run is a single point at a structure that r²SCAN relaxed in our DFT code, in a cell that a learned potential had quenched. A defect's structure is a minimum from a search about one site. It needn't be the lowest there, nor its charge the stable one. The cell has one defect for about 100 O, and a uniform background cancels any charge. Its O are matched to the perfect film's by the least movement, which also names any vacant site, and a distance from the defect is from the nearest of that site and its H. r²SCAN and LAK are meta-GGAs, and HSE06 is a screened hybrid. A quadrupole coupling, as NMR sees it, is C_Q = eQV_zz/h, where V_zz is the largest principal value in size of the electric field gradient at the nucleus, with the atoms at rest and no spin. η is that tensor's asymmetry, from 0 to 1, and near 1 the sign of C_Q means little. Q is 2.85783 for ²H, −25.58 for ¹⁷O, 772 for ¹¹⁵In, 107 for ⁷¹Ga and 122 for ⁶⁷Zn, in mb (Pyykkö, Mol. Phys. 116, 1328, 2018), the last good to 8%. The cores are frozen, so their polarisation is left out. The atoms described are any H, any hydroxyl's O, the nearest metal to any H on metal and, where electrons are trapped, the nearby metal or pair of metals whose spheres gain most s electrons in r²SCAN. Beside an H, those must also match the metals that hold the electrons in our DFT code. If that leaves no O or no metal, the most changed one is added, which is that within 4 Å whose 1s level the defect moves most, up or down. In, Ga and Zn count as bonded to O within 2.65, 2.35 and 2.5 Å, and to H within 2.45, 2.2 and 2.25, and H to O within 1.3. Against PySCF's r²SCAN with all electrons in 11 small molecules, the gradients at In, Ga and Zn were on average 10 to 12% too small with the usual potentials, and 2 to 4% with semicore ones, which free the next s and p shells. With either they were about 4% too small at O, and 3% too large at H. In four cells of amorphous InGaZnO₄, semicore potentials raised In's by 10%, Ga's by 9% and Zn's by 4%. No value here is corrected for that. In five defects' cells with the usual potentials, a cutoff of 600 eV or four k-points moved an element's in r²SCAN by under 1% on average. No larger cell was tried, and no second code has repeated a film. Against seven measured couplings of Zn, Ga and O in crystalline oxides and hydroxides, r²SCAN's median miss was 20%, which misses our bar of 15%, LAK's 20% and HSE06's 18%. r²SCAN's were 20 to 26% too small at three Ga, 43% at the one Zn, and up to 17% too large at three O. With semicore potentials, which we tried afterwards, its median miss was 18%. We found none at In or H, or in a film. Sites with no such form, which can be most of them, give no value. Two sites that lead to one form count once, and a quantity is over those that have it in all its methods. The methods share their atoms, so they can agree on a difference that is only the sample's scatter."], "members": [{"member": "In:Ga:Zn = 1:2:0, cooled at 10 K/ps", "note": "Over 21 values, with a standard error of about 1.8. In 21, the form is of a sort that in HSE06 is almost never as stable as charge +1, except in Ga-rich films with no In. In 1, the form relaxes to another structure in HSE06. In 8, the form lies over another that a wider search found at its site. In 4, the form is shallow in r²SCAN, and may ionise in a larger cell. In 4, the form leaves a lasting rearrangement of the film.", "r²SCAN": 25.0, "LAK": 25.1, "HSE06": 25.7}, {"member": "In:Ga:Zn = 1:2:1, cooled at 10 K/ps", "note": "Over 15 values, with a standard error of about 1.9. In 15, the form is of a sort that in HSE06 is almost never as stable as charge +1, except in Ga-rich films with no In. In 6, the form leaves a lasting rearrangement of the film. In 7, the form lies over another that a wider search found at its site. In 5, the form is shallow in r²SCAN, and may ionise in a larger cell. In 1, the form relaxes to another structure in HSE06.", "r²SCAN": 19.6, "LAK": 19.6, "HSE06": 20.1}], "agreement": {"margin": 2.8, "all methods": {"on_each_member's_sign": {"agree": 2, "disagree": 0}, "on_each_pair's_order": {"agree": 1, "disagree": 0}}, "LAK against r²SCAN": {"on_each_member's_sign": {"agree": 2, "disagree": 0}, "on_each_pair's_order": {"agree": 1, "disagree": 0}, "mean_difference": 0.05, "mean_absolute_difference_as_percent_of_the_mean_size": 0.2, "mean_absolute_difference_in_changes_between_members_as_percent_of_their_mean_size": 1.9}, "HSE06 against r²SCAN": {"on_each_member's_sign": {"agree": 2, "disagree": 0}, "on_each_pair's_order": {"agree": 1, "disagree": 0}, "mean_difference": 0.6, "mean_absolute_difference_as_percent_of_the_mean_size": 2.7, "mean_absolute_difference_in_changes_between_members_as_percent_of_their_mean_size": 3.7}}}]}